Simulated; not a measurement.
{"formula": "Y2Au3Sn", "space_group": "Pmm2", "property": "Mössbauer parameters", "of": {"nucleus": "197Au"}, "method": {"name": "r²SCAN", "program": "dft", "known_error": "Those of linear gold(I) were 11 to 38% too small, and those of square-planar gold(III) up to 1.9 mm/s off, most of all where the measured one is near zero."}, "notes": ["Spin–orbit coupling is left out, which can move the gradients at and beside Au and Sn. In our tests it moved some heavy elements' by next to nothing, and Bi's in Bi₂Se₃ by over half.", "The line was fitted to shifts from −1.47 to +2.45 mm/s, so one outside that range may be further off."], "values": {"sites": {"Au1": {"isomer_shift_mm_per_s": null, "quadrupole_splitting_mm_per_s": 4.92, "Vzz_1e21_V_per_m2": 45.9, "asymmetry": 0.26, "Vzz_axis": "along a"}, "Au2": {"isomer_shift_mm_per_s": null, "quadrupole_splitting_mm_per_s": 3.77, "Vzz_1e21_V_per_m2": 35.0, "asymmetry": 0.31, "Vzz_axis": "along a"}, "Au3": {"isomer_shift_mm_per_s": null, "quadrupole_splitting_mm_per_s": 4.0, "Vzz_1e21_V_per_m2": 37.3, "asymmetry": 0.26, "Vzz_axis": "along a"}}}, "structure": {"cell": {"a": 3.519, "b": 4.631, "c": 8.266}, "sites": [["Y", "1a", 0, 0, 0], ["Y", "1b", 0, 0.5, 0.4538], ["Au", "1c", 0.5, 0, 0.3114], ["Au", "1c", 0.5, 0, 0.6398], ["Au", "1d", 0.5, 0.5, 0.1353], ["Sn", "1d", 0.5, 0.5, 0.8043]], "relaxed_in": "r²SCAN", "starting_structure": "a guess, made by putting other elements into a known structure and scaling its cell"}, "ground_state": {"method": "r²SCAN", "program": "dft", "energy_above_hull_meV_per_atom": 88, "magnetic_order": "none"}, "notes_on_the_results": {"notes": ["The parameters are for atoms at rest. Velocities are for the γ ray of 77.3 keV. The splitting has the sign of eQVzz, for the ground level's tabulated quadrupole moment Q of +547 mb (Stone, IAEA, INDC(NDS)-0833, 2021). A site's number counts its element's sites in the structure's order.", "At Au1 the isomer shift comes out as +4.50 mm/s.", "At Au2 the isomer shift comes out as +3.43 mm/s.", "At Au3 the isomer shift comes out as +4.54 mm/s.", "By Löwdin's projections in the DFT code, Au1's d orbitals hold 9.62 electrons, and dxy + dx²−y² − (dxz + dyz)/2 − dz² is −0.03, with z along the axis of Vzz; Au2's d orbitals hold 9.65 electrons, and dxy + dx²−y² − (dxz + dyz)/2 − dz² is −0.08, with z along the axis of Vzz; Au3's d orbitals hold 9.61 electrons, and dxy + dx²−y² − (dxz + dyz)/2 − dz² is −0.04, with z along the axis of Vzz. These counts move charge from anions to cations, so they compare only between sites with like neighbours, and to about 0.03 electron. A positive imbalance makes Vzz more positive, but uneven p orbitals, which aren't counted, often outweigh it.", "The isomer shift is against a source in Pt, from the density at the nucleus by a straight line that is fitted to the measured shifts of 12 sites. It misses those by nearly a fifth of their range, so the shift isn't given as a value."]}, "run_times": {"this_property": ["r²SCAN single point with electric field gradients (6 atoms, 2,856 k-points): 3.3 min on 4 vCPUs (Intel Xeon).", "r²SCAN single point with electric field gradients on a coarser k-mesh as a check (6 atoms, 1,400 k-points): 2.3 min on 4 vCPUs (Intel Xeon).", "r²SCAN single point (6 atoms, 630 k-points): 45 s on 4 vCPUs (AMD EPYC).", "Together these used 25 vCPU-minutes."]}}